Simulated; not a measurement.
{"formula": "CsLa2Cl8", "space_group": "Cmmm", "property": "relaxed structure and formation energy", "method": {"name": "r²SCAN+rVV10", "program": "dft"}, "notes": ["A learned potential took the relaxation's first steps, and DFT finished it. No distortion of lower symmetry was looked for, except any that an order of spins or orbitals brings, so the crystal may be unstable against one.", "The hull is built from a list of measured and predicted phases of these elements, in the same method. Most of those were relaxed by a learned potential and then loosely by DFT, which in a few left the potential's cell as it was.", "The states at the Fermi level are averaged over about 0.1 eV.", "A label such as Cl1 counts that element's sites, in the structure's order.", "The formation energy is relative to bcc Cs, double hcp La and Cl₂ molecules.", "Our list of phases has no other structure of this formula, so none was compared."], "caution": "Some of these results are doubtful; see the notes after them.", "structure": {"cell": {"a": 8.72, "b": 13.898, "c": 5.418}, "sites": [["Cs", "2a", 0, 0, 0], ["La", "4j", 0, 0.3041, 0.5], ["Cl", "4i", 0, 0.258, 0], ["Cl", "4l", 0, 0.5, 0.2452], ["Cl", "8q", 0.1913, 0.1334, 0.5]], "relaxed_in": "r²SCAN+rVV10", "before_relaxation": {"source": "a calculated one from the Alexandria database", "space_group": "Cmmm", "cell": {"a": 8.81, "b": 14.345, "c": 5.445}, "sites": [["Cs", "2a", 0, 0, 0], ["La", "4j", 0, 0.3027, 0.5], ["Cl", "4i", 0, 0.2613, 0], ["Cl", "4l", 0, 0.5, 0.2479], ["Cl", "8q", 0.1924, 0.1375, 0.5]]}}, "values": {"formation_energy_eV_per_atom": -2.512, "energy_above_hull_meV_per_atom": 38, "cohesive_energy_eV_per_atom": 4.31, "band_gap_eV": 0.0, "states_at_fermi_level_per_eV_per_atom": 0.04, "unenhanced_sommerfeld_coefficient_mJ_per_K2_per_mol_of_atoms": 0.11, "density_g_per_cm3": 3.51, "volume_Å3_per_atom": 29.85, "magnetic_order": "none", "dimensions_of_bonding": 3, "is_polar": false, "nearest_neighbours_Å": {"Cl–Cl": 2.66, "La–Cl": 2.78, "Cs–Cl": 3.59}, "neighbours": {"Cs": "10 Cl (2 at 3.59 and 8 at 3.68 Å)", "La": "8 Cl at 2.78 to 3.05 Å [distorted LaCl₈ triangular dodecahedron]", "Cl1": "2 La at 2.78 Å (153° apart) and 1 Cs at 3.59 Å", "Cl2": "2 Cl at 2.66 and 2.76 Å (180° apart) and 2 La at 3.05 Å", "Cl3": "2 La at 2.83 and 2.90 Å (107° apart) and 2 Cs at 3.68 Å"}, "lowest_mixture_of_other_formulas": [{"formula": "LaCl3", "space_group": "P6_3/m", "share_of_atoms": 0.636, "formation_energy_eV_per_atom": -2.871, "structure_is_from": "the Materials Project"}, {"formula": "CsCl3", "space_group": "Pnma", "share_of_atoms": 0.182, "formation_energy_eV_per_atom": -1.332, "structure_is_by_analogy": true}, {"formula": "Cs2LaCl5", "space_group": "Pnma", "share_of_atoms": 0.182, "formation_energy_eV_per_atom": -2.646, "structure_is_from": "the Materials Project"}], "energy_above_that_mixture_meV_per_atom": 38}, "notes_on_the_results": {"notes": ["Through its 8 Cl, La shares edges with 3 La, and corners with 2 La. That count leaves out Cs.", "The relaxed crystal is itself among the listed phases, one from Alexandria.", "No lower state came from starting with parallel spins. The first, coarse run had moments, which died in the relaxation.", "Its Fermi level lies about 1.2 eV below a gap of about 2.9 eV, with 1 hole between them for every 11 atoms.", "In our runs, under 1% of the halogen-rich crystals that began from a measured structure were metals without moments. So the real crystal may distort, split its valences or take moments, and have a gap, though HSE06 seldom opened one in such a metal's own structure."], "on_the_method": {"known_error": "On compounds with a large volume per atom in our tests, it missed measured formation enthalpies by 0.06 eV per atom and volumes by 1.7% on average. Its competing phases and elements may have used any of our builds. Put on one zero, their energies agreed within 0.13 meV per atom in nine of ten, but about one magnetic run in fifty ended in another state."}}, "run_times": {"relaxation_and_ground_state": ["The learned potential PET-MAD, first guess at the structure, which DFT may not use (11 atoms): 15 s on 4 vCPUs (AMD EPYC).", "r²SCAN+rVV10 single point, 4 runs (11 atoms): from 10 s (32 k-points, spin-polarised) to 16 s (80 k-points, spin-polarised, light settings) on 4 vCPUs, summing to 49 s.", "r²SCAN+rVV10 single point (11 atoms, 288 k-points): 5 s on 16 vCPUs (AMD EPYC).", "r²SCAN+rVV10 relaxation, 2 runs (11 atoms, 120 k-points, spin-polarised, 6 steps): 16 to 17 s each on 16 vCPUs (Intel Xeon).", "r²SCAN+rVV10 single point with band energies (11 atoms, 144 k-points, bands at 137 k-points): 14 s on 16 vCPUs (Intel Xeon).", "Together these used 18 vCPU-minutes."]}}